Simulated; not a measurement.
{"formula": "CrTcF6", "space_group": "C2/m", "property": "relaxed structure and formation energy", "method": {"name": "r²SCAN+U (U = 1 eV on Cr)", "program": "dft", "known_error": "On oxides and halides with a U in our tests, it missed measured formation enthalpies by 0.03 eV per atom and volumes by 1% on average. Its competing phases and elements may have used any of our builds. Put on one zero, their energies agreed within 0.13 meV per atom in nine of ten, but about one magnetic run in fifty ended in another state."}, "notes": ["A learned potential took the relaxation's first steps, and DFT finished it. No distortion of lower symmetry was looked for, except any that an order of spins or orbitals brings, so the crystal may be unstable against one.", "The hull is built from a list of measured and predicted phases of these elements, in the same method. Most of those were relaxed by a learned potential and then loosely by DFT, which in a few left the potential's cell as it was.", "The energies of the metals with a U, and of O₂, F₂ and Cl₂, each have a shift that is fitted to measured formation enthalpies.", "In our tests on fluorides of Cr and Co, the method favoured the metal's higher valence by about 0.2 eV per metal atom, which bears on the energy above the hull.", "The density takes Tc's mass number as 98.", "A label such as F1 counts that element's sites, in the structure's order.", "The formation energy is relative to Cr's fitted energy, hcp Tc and F₂'s fitted energy.", "Our list of phases has no other structure of this formula, so none was compared.", "Technetium has no stable isotope, so this crystal is radioactive.", "r²SCAN+U can choose the wrong magnetic order, or give one to a crystal that really has none."], "caution": "Some of these results are doubtful; see the notes after them.", "values": {"formation_energy_eV_per_atom": -2.59, "energy_above_hull_meV_per_atom": 54, "band_gap_eV": 0.12, "gap_is_direct": false, "least_direct_gap_eV": 0.19, "density_g_per_cm3": 4.15, "volume_Å3_per_atom": 13.21, "magnetic_order": "ferrimagnetic", "kind_of_order_is_decided_in_this_method": true, "net_moment_μB_per_formula_unit": 1.0, "dimensions_of_bonding": 3, "is_polar": false, "nearest_neighbours_Å": {"Cr–F": 1.92, "Tc–F": 1.99}, "neighbours": {"Cr": "6 F (4 at 1.92 and 2 at 1.93 Å) [CrF₆ octahedron]", "Tc": "6 F (4 at 1.99 and 2 at 2.03 Å) [TcF₆ octahedron]", "F1": "1 Cr at 1.93 Å and 1 Tc at 2.03 Å (Cr–F–Tc 138°)", "F2": "1 Cr at 1.92 Å and 1 Tc at 1.99 Å (Cr–F–Tc 151°)"}, "shortest_distances_of_other_pairs_Å": {"Cr–Tc": 3.7}, "lowest_mixture_of_other_formulas": [{"formula": "CrF3", "space_group": "R-3c", "share_of_atoms": 0.5, "formation_energy_eV_per_atom": -3.044, "structure_is_from": "the Materials Project"}, {"formula": "TcF4", "space_group": "Fdd2", "share_of_atoms": 0.469, "formation_energy_eV_per_atom": -2.393, "structure_is_from": "our own calculations"}, {"formula": "Tc", "share_of_atoms": 0.031}], "energy_above_that_mixture_meV_per_atom": 54}, "structure": {"cell": {"a": 8.975, "b": 5.589, "c": 5.112, "beta": 124.46}, "sites": [["Cr", "2a", 0, 0, 0], ["Tc", "2d", 0, 0.5, 0.5], ["F", "4i", 0.2438, 0, 0.1059], ["F", "8j", 0.067, 0.2428, 0.3147]], "relaxed_in": "r²SCAN+U (U = 1 eV on Cr)", "before_relaxation": {"source": "a calculated one from the Alexandria database", "space_group": "C2/m", "cell": {"a": 9.477, "b": 5.755, "c": 5.662, "beta": 125.93}, "sites": [["Cr", "2a", 0, 0, 0], ["Tc", "2d", 0, 0.5, 0.5], ["F", "4i", 0.2537, 0, 0.1493], ["F", "8j", 0.0528, 0.2601, 0.3157]]}}, "notes_on_the_results": {"notes": ["Through its 6 F, Cr shares corners with 6 Tc. Through its 6 F, Tc shares corners with 6 Cr.", "Occupations of the d shells' natural orbitals, out of 1 for each spin, with U = 1 eV on Cr: Cr, majority 0.97 × 3, 0.30, 0.25 and minority 0.18, 0.17, 0.09, 0.08 × 2.", "The electrons with a U may settle in several states, and this is the lowest that a search found in this cell.", "The band gap is indirect, from the zone-boundary point k = (1, 0, −0.5) to Γ. Both edges of the gap belong to the majority spin. The least direct gap within one spin lies at a point near k = (0.67, 0, −0.01). Here k is in the reciprocal axes of the conventional cell.", "The crystal has moments on Tc, which has no U, and in our tests on such compounds so narrow a gap in r²SCAN+U was typically a seventh of HSE06's."]}, "run_times": {"relaxation_and_ground_state": ["The learned potential PET-OMat, first guess at the structure, which DFT may not use (8 atoms): 9 s on 4 vCPUs (Intel Xeon).", "r²SCAN+U single point, 18 runs (spin-polarised): from 6 s (8 atoms, 48 k-points, light settings) to 17 s (8 atoms, 192 k-points, light settings) on 4 vCPUs, summing to 3.6 min.", "r²SCAN+U single point, 20 runs (spin-polarised): from 4 s (16 atoms, 72 k-points, light settings) to 27 s (16 atoms, 96 k-points, light settings) on 16 vCPUs, summing to 3.9 min.", "r²SCAN+U search for the lowest filling of the orbitals, 2 runs (8 atoms, 3×3×3 k-mesh, spin-polarised, light settings): 7 to 13 s each on 4 vCPUs.", "r²SCAN+U relaxation, 8 runs (spin-polarised): from 7 s (8 atoms, 192 k-points, 4 steps) to 60 s (32 atoms, 36 k-points, 12 steps) on 16 vCPUs (AMD EPYC), summing to 2.8 min.", "r²SCAN+U single point with band energies, 2 runs (8 atoms, 384 k-points, spin-polarised): 10 s (bands at 39 k-points) and 16 s (bands at 326 k-points) on 16 vCPUs (AMD EPYC).", "Together these used 2.2 vCPU-hours."]}}